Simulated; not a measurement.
{"material": "Pm-3m NdZn(110) on Fm-3m Pt(111)", "family": "joints between two conductors", "design": {"substrate": "Pt", "film": "NdZn", "fit": 1}, "method": "One abrupt interface between two stoichiometric slabs in vacuum, at 0 K, with the film strained to the substrate. Indices are on the axes of each space group's standard setting. Each crystal was relaxed beforehand in r²SCAN+rVV10 in VASP. The learned potential PET-MAD ranked its faces and endings, and with D3 chose the arrangement, and but for magnetic metals and some other magnets set the film's thinning and inner displacements and each slab's far face, which DFT holds as they are. r²SCAN+rVV10 in our DFT code (PAW, 480 eV, dipole correction) relaxed up to 6 Å on each side of the interface, and the same atoms of each slab alone, for up to three pairs of endings. The values are those of the pair with the highest work of separation less the cost of its two cuts, which is the potential's less what the bare slabs gain in DFT.", "check_against_measurements": {"summary": "The works were compared with published values for 30 pairs. The 6 pairs of solid elements, whose values rest on estimated surface energies, were 0.27 J/m² off (root mean square), but the 24 of a metal on a carbide, nitride or boride, mostly measured as liquid drops and then raised by 28% (the median by which the solid metals' calculated surface energies exceed their liquids' measured surface tensions), were 1.3 J/m² too high on average, and their differences hardly beat predicting none (1.15 against 1.26 J/m²). The work functions of 41 faces, nearly all of elements, were 0.31 eV off, and 0.11 eV too low on average. Works between other compounds, and the distance, are unchecked. About a fifth of the library was added after this comparison: most of its magnets, ordered alloys and semimetals, every crystal of over 24 atoms, and those with Pr, Nd or a noble gas.", "properties": {"work of separation": {"bar": "missed, with an error in a change of 1.18 J/m², against a bar of 0.45 and 1.44 for predicting no change", "least_change_taken_as_resolved": "1.45 J/m²"}, "contact potential": {"bar": "missed, with an error in a change of 0.41 eV, against a bar of 0.30 and 0.82 for predicting no change", "least_change_taken_as_resolved": "0.45 eV"}}}, "warnings": ["The 4f electrons of Nd are held in the core, as for a trivalent atom, by pslibrary's PAW files with an added f projector that was set by agreement with VASP.", "Nothing tests how far the two crystals would react in time, or whether this interface could be grown. Other faces, endings or oxygen contents can give very different values."], "caution": "Some of these results are doubtful; see the notes after them.", "substrate": {"formula": "Pt", "space_group": "Fm-3m", "lattice_lengths_A": [3.935, 3.935, 3.935], "face": "(111)", "cells_in_the_ending": 1, "outer_planes_before_relaxing": "Pt, Pt at 2.3 Å", "bare_work_function_eV": 5.84}, "film": {"formula": "NdZn", "space_group": "Pm-3m", "lattice_lengths_A": [3.652, 3.652, 3.652], "face": "(110)", "cells_in_the_ending": 1, "outer_planes_before_relaxing": "NdZn, NdZn at 2.6 Å", "on_the_relaxed_bare_face": "each element's outermost atom lies at a depth of 0.0 Å for Nd and 0.1 Å for Zn", "note": "The lattice lengths are the unstrained crystal's, and the bare levels the strained film's.", "bare_work_function_eV": 3.49}, "fit": "4 cells of NdZn(110) on 11 of Pt(111), with [001] along [2-31], in 73.8 Å² and 106 atoms; the film is strained by +2.1% and −4.2% in the plane and +0.9% along its normal", "values": {"work_of_separation_J_per_m2": 4.3, "shortest_distance_across_A": 2.47, "contact_potential_eV": -2.35}, "standard_errors": {}, "definitions": {"work_of_separation_J_per_m2": "The energy to part the interface into two relaxed slabs, with the film still strained.", "shortest_distance_across_A": "The shortest distance between an atom of the substrate and one of the film.", "contact_potential_eV": "The film's work function less the substrate's, on the bare faces that join."}, "search": ["the learned potential PET-MAD, with D3's dispersion, relaxed 32 placings, and has a work of separation of 4.19 J/m² for this one", "NdZn ends, before relaxing and in one cell of its face, in NdZn, NdZn at 2.6 Å", "the potential has no spin, and was given La in place of Nd"], "other_endings": [], "bonding": "shortest distance across 2.47 Å (Zn–Pt, the film's atom first); contacts within 1.17 times their covalent radii and 0.7 Å of both atoms' shortest: Zn–Pt 14.9 per nm² at 2.47–2.81 Å, Nd–Pt 16.3 per nm² at 2.67–3.14 Å", "structure": {"cell_A": [[-1.391, 7.23, 0.0], [-9.74, -2.41, 0.0], [0.0, 0.0, 38.4]], "symbols": "Pt Pt Pt Pt Pt Pt Pt Pt Pt Pt Pt Pt Pt Pt Pt Pt Pt Pt Pt Pt Pt Pt Pt Pt Pt Pt Pt Pt Pt Pt Pt Pt Pt Pt Pt Pt Pt Pt Pt Pt Pt Pt Pt Pt Pt Pt Pt Pt Pt Pt Pt Pt Pt Pt Pt Pt Pt Pt Pt Pt Pt Pt Pt Pt Pt Pt Nd Zn Nd Zn Nd Zn Nd Zn Nd Zn Nd Zn Nd Zn Nd Zn Nd Zn Nd Zn Nd Zn Nd Zn Nd Zn Nd Zn Nd Zn Nd Zn Nd Zn Nd Zn Nd Zn Nd Zn", "substrate_atoms": 66, "positions_from_the_learned_potential_A": [[-6.96, 0.81, 6.78], [-8.35, 1.61, 9.07], [-5.57, -0.0, 11.32], [-6.94, 0.79, 13.59], [-8.3, 1.56, 15.84], [-8.32, -0.03, 18.34], [-8.35, 3.22, 6.78], [-9.74, 4.02, 9.07], [-6.96, 2.41, 11.32], [-8.34, 3.21, 13.57], [-9.73, 4.02, 15.85], [-9.71, 2.32, 18.04], [-4.17, 0.81, 6.78], [-5.56, 1.61, 9.07], [-2.78, -0.0, 11.32], [-4.17, 0.82, 13.58], [-5.56, 1.61, 15.92], [-5.55, -0.02, 18.27], [-5.56, 3.22, 6.78], [-6.96, 4.02, 9.07], [-4.17, 2.41, 11.32], [-5.57, 3.21, 13.57], [-6.97, 3.98, 15.85], [-6.94, 2.39, 18.36], [-6.96, 5.63, 6.78], [-6.96, -0.8, 9.07], [-5.57, 4.82, 11.32], [-6.95, 5.62, 13.57], [-6.95, -0.83, 15.87], [-8.33, 4.74, 18.23], [-1.39, 0.81, 6.78], [-2.78, 1.61, 9.07], [-0.0, -0.0, 11.32], [-1.38, 0.81, 13.59], [-2.77, 1.6, 15.88], [-2.77, 0.0, 18.28], [-2.78, 3.22, 6.78], [-4.17, 4.02, 9.07], [-1.39, 2.41, 11.32], [-2.78, 3.21, 13.56], [-4.16, 4.01, 15.8], [-4.19, 2.43, 18.3], [-4.17, 5.63, 6.78], [-4.17, -0.8, 9.07], [-2.78, 4.82, 11.32], [-4.17, 5.64, 13.56], [-4.17, -0.75, 15.83], [-5.54, 4.84, 18.01], [-8.35, -1.6, 6.78], [-9.74, -0.8, 9.07], [-8.35, 4.82, 11.32], [-8.34, -1.61, 13.58], [-9.71, -0.81, 15.91], [-1.39, 7.18, 18.29], [-9.74, 0.81, 6.78], [-1.39, 4.02, 9.07], [-8.35, 0.0, 11.32], [-9.73, 0.79, 13.57], [-1.39, 3.99, 15.81], [-1.42, 2.4, 18.23], [-1.39, 5.63, 6.78], [-2.78, 6.43, 9.07], [-9.74, 2.41, 11.32], [-1.38, 5.62, 13.56], [-2.76, 6.44, 15.85], [-2.78, 4.84, 18.15], [-9.33, -0.91, 31.62], [-7.24, 1.5, 31.14], [-6.89, -0.32, 28.62], [-9.68, 0.9, 29.11], [-9.33, -0.91, 26.05], [-7.24, 1.5, 26.05], [-7.11, -0.49, 23.3], [-9.7, 1.23, 23.35], [-9.89, -0.66, 20.62], [-7.33, 1.3, 20.63], [-4.46, 0.3, 31.62], [-2.37, 2.71, 31.14], [-2.02, 0.89, 28.62], [-4.81, 2.1, 29.11], [-4.46, 0.29, 26.05], [-2.37, 2.7, 26.05], [-1.76, 0.83, 23.33], [-4.74, 1.81, 23.53], [-4.2, 0.75, 20.67], [-2.68, 3.47, 20.25], [-10.03, 2.71, 31.62], [-7.94, 5.12, 31.14], [-7.59, 3.3, 28.62], [-10.37, 4.51, 29.11], [-10.02, 2.7, 26.05], [-7.94, 5.11, 26.05], [-7.31, 3.25, 23.39], [-10.31, 4.16, 23.47], [-9.76, 3.24, 20.55], [-6.8, -1.11, 20.27], [-5.16, 3.91, 31.62], [-3.07, 6.32, 31.14], [-2.72, 4.5, 28.62], [-5.5, 5.72, 29.11], [-5.16, 3.91, 26.05], [-3.07, 6.32, 26.05], [-2.92, 4.34, 23.23], [-5.53, 6.0, 23.4], [-5.8, 4.15, 20.54], [-3.07, 6.14, 20.35]], "relaxed_positions_A": [[-6.96, 0.81, 6.78], [-8.35, 1.61, 9.07], [-5.57, 0.0, 11.32], [-6.93, 0.79, 13.57], [-8.28, 1.57, 15.8], [-8.29, -0.03, 18.26], [-8.35, 3.22, 6.78], [-9.74, 4.02, 9.07], [-6.96, 2.41, 11.32], [-8.33, 3.2, 13.55], [-9.72, 4.02, 15.8], [-9.71, 2.31, 17.94], [-4.17, 0.81, 6.78], [-5.56, 1.61, 9.07], [-2.78, 0.0, 11.32], [-4.17, 0.81, 13.56], [-5.53, 1.61, 15.89], [-5.55, -0.02, 18.24], [-5.56, 3.22, 6.78], [-6.96, 4.02, 9.07], [-4.17, 2.41, 11.32], [-5.56, 3.2, 13.57], [-6.95, 4.0, 15.8], [-6.93, 2.42, 18.22], [-6.96, 5.63, 6.78], [-6.96, -0.8, 9.07], [-5.57, 4.82, 11.32], [-6.94, 5.62, 13.55], [-6.93, -0.82, 15.84], [-8.33, 4.74, 18.15], [-1.39, 0.81, 6.78], [-2.78, 1.61, 9.07], [0.0, 0.0, 11.32], [-1.37, 0.8, 13.58], [-2.76, 1.6, 15.85], [-2.74, -0.01, 18.19], [-2.78, 3.22, 6.78], [-4.17, 4.02, 9.07], [-1.39, 2.41, 11.32], [-2.78, 3.2, 13.55], [-4.15, 4.01, 15.78], [-4.17, 2.41, 18.27], [-4.17, 5.63, 6.78], [-4.17, -0.8, 9.07], [-2.78, 4.82, 11.32], [-4.16, 5.63, 13.54], [-4.15, -0.76, 15.79], [-5.52, 4.86, 17.96], [-8.35, -1.6, 6.78], [-9.74, -0.8, 9.07], [-8.35, 4.82, 11.32], [-8.34, -1.61, 13.57], [-9.7, -0.81, 15.87], [-1.37, 7.18, 18.27], [-9.74, 0.81, 6.78], [-1.39, 4.02, 9.07], [-8.35, 0.0, 11.32], [-9.72, 0.78, 13.55], [-1.38, 3.99, 15.75], [-1.4, 2.4, 18.16], [-1.39, 5.63, 6.78], [-2.78, 6.43, 9.07], [-9.74, 2.41, 11.32], [-1.38, 5.61, 13.53], [-2.74, 6.43, 15.8], [-2.74, 4.81, 18.08], [-9.45, -0.78, 31.41], [-7.36, 1.62, 30.93], [-7.01, -0.2, 28.41], [-9.79, 1.02, 28.89], [-9.44, -0.79, 25.84], [-7.36, 1.62, 25.84], [-6.97, -0.25, 23.14], [-9.75, 1.07, 23.33], [-9.8, -0.69, 20.6], [-7.27, 1.25, 20.41], [-4.58, 0.42, 31.41], [-2.49, 2.83, 30.93], [-2.14, 1.01, 28.41], [-4.92, 2.22, 28.89], [-4.57, 0.41, 25.84], [-2.49, 2.82, 25.84], [-2.08, 0.93, 23.29], [-4.86, 2.23, 23.37], [-4.16, 0.63, 20.61], [-2.63, 3.38, 20.19], [-10.14, 2.83, 31.41], [-8.05, 5.24, 30.93], [-7.7, 3.42, 28.41], [-10.48, 4.63, 28.89], [-10.14, 2.82, 25.84], [-8.05, 5.23, 25.84], [-7.64, 3.31, 23.25], [-10.43, 4.59, 23.36], [-9.69, 3.2, 20.47], [-6.72, -1.22, 20.26], [-5.27, 4.04, 31.41], [-3.18, 6.44, 30.93], [-2.83, 4.62, 28.41], [-5.62, 5.84, 28.89], [-5.27, 4.03, 25.84], [-3.18, 6.44, 25.84], [-2.8, 4.61, 23.03], [-5.58, 5.81, 23.33], [-5.7, 4.02, 20.5], [-3.0, 6.17, 20.25]], "largest_force_eV_per_A": 0.06}, "notes_on_the_results": {"warnings": ["In the joined cell, through much of the slab of NdZn, some distances between neighbours have changed by about 0.4 Å beyond any strain, so it may no longer have the structure that is named."]}, "run_times": ["structure search with the learned potential PET-MAD and D3 (106 atoms): 163 s on 16 vCPUs (Intel Xeon).", "r²SCAN+rVV10 relaxation of a slab in our DFT code, 3 runs (40 to 106 atoms): 61 to 369 s each on 16 vCPUs (AMD EPYC, Intel Xeon).", "r²SCAN+rVV10 single point of a slab in our DFT code, 3 runs (40 to 106 atoms): 57 to 402 s each on 16 vCPUs (AMD EPYC, Intel Xeon)."]}